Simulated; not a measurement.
{"formula": "PaPt5", "space_group": "F-43m", "property": "plasma frequency and Fermi velocity", "method": {"name": "r²SCAN", "program": "The DFT code and BoltzTraP2 26.3.1", "known_error": "In our tests on 28 metals, its plasma frequencies missed the measured ones by 13% in the median and were mostly too high, most of all in the magnets Fe and FeSn, at 1.7 and 2.6 times the measured."}, "notes": ["BoltzTraP2 interpolated the bands from 73 irreducible k-points. The sums over the Fermi surface are at 300 K, without spin–orbit coupling. The plasma frequency is Drude's, unscreened. All electrons are taken to have one mean free path λ, which isn't calculated. Correlations that make electrons heavier are left out.", "In reality an actinide's 5f bands are much changed by spin–orbit coupling and by correlation, which are left out, so these figures are only a rough guide wherever those bands reach the Fermi level.", "The remaining notes are on the crystal's structure and ground state.", "Few compounds of Pa have been made, so a missing competing phase is likelier than usual.", "DFT can miss strong correlation in the 5f bands of protactinium, so the real states at the Fermi level may be quite different."], "values": {"plasma_frequency_eV": 3.34, "rms_fermi_velocity_1e5_m_per_s": 4.46, "resistivity_times_mean_free_path_1e-16_ohm_m2": 21.0}, "structure": {"cell": {"a": 7.469}, "sites": [["Pa", "4a", 0, 0, 0], ["Pt", "4c", 0.25, 0.25, 0.25], ["Pt", "16e", 0.6245, 0.6245, 0.6245]], "relaxed_in": "r²SCAN", "starting_structure": "a calculated one from the Materials Project"}, "ground_state": {"method": "r²SCAN", "program": "dft", "energy_above_hull_meV_per_atom": 0, "magnetic_order": "none"}, "notes_on_the_results": {"notes": ["On their own k-mesh, these sums have 0.37 states per eV and atom at the Fermi level."]}, "run_times": {"this_property": ["r²SCAN single point with band energies, 3 runs (6 atoms, 432 k-points): from 11 s (bands at 35 k-points) to 44 s (bands at 320 k-points) on 4 vCPUs (AMD EPYC), summing to 73 s.", "BoltzTraP2, band interpolation and Boltzmann transport, 2 runs (6 atoms): 6 s (5 bands, 35 irreducible k-points) and 6 s (6 bands, 73 irreducible k-points) on 4 vCPUs (AMD EPYC).", "Together these used 5.7 vCPU-minutes."]}}